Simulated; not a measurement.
{"film": "amorphous In₂O₃", "defect": "one added Cl", "series": "Added Cl atoms in amorphous In₂O₃, from site to site", "method": "Plane-wave PAW DFT in our DFT code, at the one k-point (¼, ¼, ¼) and at the film's own fixed lattice. r²SCAN found the structures, with the middle of a smooth cutoff at 330 eV in the searches and then at 540 eV. HSE06, DD-PBE0 and HISS are single points at those structures, at 510 eV. DD-PBE0 has 1/ε∞ = 0.243 of exact exchange, by the film's calculated ε∞, and HISS is a double range-separated hybrid. An even number of electrons was relaxed without spin, and then tested for a lower magnetic state in r²SCAN, but not in the hybrids. \"HSE06, relaxed\" is no single point, but has each structure converged again in HSE06. At each charge DFT relaxed starting structures about the site. Where a first round of those gave a form of the wanted sort, with an even number of electrons, a learned potential proposed more. The lowest form of that sort was taken, which needn't be the lowest in the cell. Where hops were searched, it then settled, step by step, into any lower minimum that it reaches with its charge kept, either over less than 0.2 eV or, if that minimum is no hop away, by a way no higher than its lowest hop. The film wasn't annealed about it. Only the ion Cl⁻ was searched, between the film's atoms or in the place of an O that it pushes out. The first starts lay within about 3.5 Å of the chosen O, and were followed wherever they relaxed to. A formation energy has the Fermi level at the same method's conduction edge, counts Cl from ½Cl₂ at rest, and has Kumagai and Oba's correction for a charge's images. The edges are from a 2×2×2 mesh through Γ. Electrons that spread over more than a quarter of the atoms are the band's, and give no value. Atoms' charges and spins, lengths and harmonic wavenumbers are r²SCAN's, the last with all but the defect's own atoms held. A free energy adds the ideal gases, those atoms' modes and an O₂'s spin states, less the chosen O's three modes for each O of the film that those atoms include or replace, and no other change in the film's vibrations or edges. To see whether the glass itself had relaxed, each of r²SCAN's forms was undone and relaxed, which can miss a gain. A form one hop away wasn't, and may include one. It's the end of a hop that was recorded, and others may end lower. In, Ga and Zn count as bonded to O, F or N within 2.65, 2.35 and 2.5 Å, and to Cl within 0.35 more. Two anions are bonded within 2.1 Å, or 2.3 with Cl. A metal's count of O leaves out an added O₂. Its bond to O is broken or made if it passes that length by 0.15 Å on both sides. Coordinates are in Å from the middle of the defect's anions, or from the O that has most of a lone hole, as are a form's distances to the chosen site and to other forms. The film's change leaves out any atom that is added or taken out, with its bonds.", "film's_making": "The film is modelled by 7 cubic, periodic and stoichiometric cells of 180 atoms, with no surface and no hydrogen of their own. A learned potential cooled each from a melt, at 30 K/ps from 1,900 to 700 K, at no pressure. Most compositions were cooled more slowly, but those like this one then tend to crystallise. 5 more of this film's cells were dropped for beginning to crystallise. r²SCAN relaxed the cells to zero pressure, though a cube keeps a shear stress of about 1 GPa, and aged them: it put a vacancy (neutral, and +2) or a proton at each O, or a hydride beside each metal atom, relaxed, undid that and relaxed again, and kept any form that was over 0.04 eV lower with no O–O or metal–metal bond. A wider search can still find lower ones. A sputtered or ALD film isn't made so, and its structure may differ.", "known_errors": "At 30 sites of ten such defects in three compositions, r²SCAN's search was repeated with up to twice the starts and other random shakes. Of their 55 forms, 51 kept their energy within 0.05 eV. The other four differed by 0.3 to 0.5 eV (20 to 35% of r²SCAN's mean gap), two each way, so a search can miss a lower form. In cells four times as large, relaxed again in r²SCAN at the lower cutoff and with no new search, 55 formation energies moved by 0.13 eV, and 39 levels by 0.12 (root mean squares; both about 9% of that gap). Those of charged added O, of two holes and of two trapped electrons moved by up to 0.5. At the same structures, 16 r²SCAN levels differed in VASP by 0.04 eV, and 47 formation energies by 0.08 (root mean squares; 3 and 6% of that gap).", "lab_check": "No energy or level of this defect in an amorphous film was compared with a measurement, so those and their trends with composition are unchecked. In crystals, the enthalpies of making ZnCl₂, GaCl₃ and InCl₃ from their metals' oxides and Cl₂, with O₂ given off, were compared with measured ones, at 298 K and with r²SCAN's harmonic modes. HSE06's were 0.06 eV off for each Cl (a root mean square; 25% of these small enthalpies), within our bar of 0.2 eV, r²SCAN's 28%, DD-PBE0's 24% and HISS's 9%. HSE06's changes between metals were off by 12% of the measured changes, within our bar of 50%. None has dispersion, which would lower these open crystals, so errors may cancel there. HSE06's gap of amorphous InGaZnO₄ is 21% under measured ones, and DD-PBE0's and HISS's are 8 to 9% over.", "cell": {"atoms": "In72 O108", "side_Å": 13.46, "film's_density_g/cm³": 6.77}, "site": "cell 1, site 115, an O that was chosen at random, apart from its cell's others, though its defect then led to a lower form of the cell", "cell's_gap_eV": {"r²SCAN": 1.04, "HSE06": 1.98, "DD-PBE0": 2.6, "HISS": 2.91, "HSE06, relaxed": 2.04}, "calculated_static_permittivity_in_the_correction": 15.9, "charges": [{"charge": "−1", "starting_structures": "46", "it_is": "a chloride ion", "its_anions": [{"atom": "Cl", "its_metals_(and_how_many_O_each_has)": "In at 2.62 Å (5 O), In at 2.68 Å (5 O), In at 2.88 Å (5 O)", "Bader_charge_e": -0.69}], "from_the_chosen_site_Å": 3.03, "film's_change": {"furthest_move": "O by 3.19 Å", "move_over_0.5_Å": "11 O and 4 In", "bonds_broken": "19 In–O", "bonds_made": "22 In–O"}, "atoms_within_3.5_Å_xyz": "Cl 0.00 0.00 0.00; In -1.53 2.12 -0.17; In 1.55 1.19 -1.83; In -1.56 -0.72 -2.31; O -0.84 -1.89 2.12; O 1.93 -2.40 0.31; O 0.23 2.83 -1.32; In 2.87 -0.70 1.16; O -0.02 0.41 -3.17; O -2.63 1.28 1.45; O 3.16 0.62 -0.50; O -2.75 0.99 -1.52; O 2.21 -0.94 -2.40; O -0.24 3.19 1.26; O -0.80 -2.72 -1.98; O 2.50 1.15 2.10", "its_own_atoms'_wavenumbers_cm⁻¹": [234, 195, 139], "formation_energy_eV": {"r²SCAN": -0.37, "HSE06": -0.05, "DD-PBE0": -0.35, "HISS": -0.52, "HSE06, relaxed": -0.08}, "of_which_the_images'_correction_in_r²SCAN_eV": 0.05, "to_add_for_a_free_energy_eV": {"against": "1 bar of Cl₂"}}], "notes": ["Adding this defect and undoing it lowered the cell by 0.68 eV in r²SCAN, so the search began again from the lower cell, in which the chosen O may have moved, and all values are counted from that.", "At charge −1, a lower form was kept from the search before that. Its film's change may include the difference between the two cells.", "At charge −1, the film doesn't go back once the defect is undone, but in r²SCAN stays 0.36 eV over where it began."], "note_on_the_runs": "A run of rough relaxations has up to four, with the time of all and the steps of the longest.", "run_times": ["rough r²SCAN relaxations of a search, in our DFT code, 48 runs (180 to 181 atoms): 77 to 2,352 s each on 4 vCPUs (AMD EPYC, Intel Xeon).", "relaxations with a learned potential, and not DFT, 3 runs (181 atoms): 4 to 9 s each on one shared H100.", "r²SCAN relaxation and single point, in our DFT code, 4 runs (180 to 181 atoms): 272 to 633 s each on 8 vCPUs (Intel Xeon).", "single points in HSE06, DD-PBE0, HISS, with the search for lower states, in our DFT code, 2 runs (180 to 181 atoms): 44 to 52 s each on one H100.", "HSE06 relaxation and single point, in our DFT code, 2 runs (180 to 181 atoms): 21 to 29 s each on one H100.", "r²SCAN force constants by finite differences, in our DFT code, 2 runs (180 to 181 atoms): 298 to 680 s each on 8 vCPUs (Intel Xeon).", "the molecule Cl₂ in each method, with its modes, in our DFT code (2 atoms): 307 s on 8 vCPUs (Intel Xeon).", "rough r²SCAN relaxations of a search, in our DFT code (180 atoms): 10 s on one H200.", "single points in r²SCAN, HSE06, DD-PBE0, HISS, with the search for lower states, in our DFT code (180 atoms): 145 s on one H100.", "single points in HSE06, with the search for lower states, in our DFT code (180 atoms): 48 s on one H100.", "r²SCAN relaxation and single point, in our DFT code (180 atoms): 13 s on one H200."]}